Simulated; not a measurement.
{"formula": "AgCd2GaS4", "space_group": "I-42m", "property": "point defect", "of": {"defect": "Ga vacancy"}, "method": {"name": "HSE06 supercell at one k-point, with the atoms held where r²SCAN left them after a search in PBEsol, and corrected for its size", "program": "VASP 6.6.1, with our DFT code for the band gap and the permittivities, and pydefect 0.10.1 for the correction"}, "notes": ["Charges from +3 to −3 were calculated, in a supercell of 48 atoms whose images lie 10.7 Å apart. There, at one mean-value k-point, away from Γ, VASP relaxed 39 defect structures with PBEsol, and then, with r²SCAN, the best at each charge that the defect held. A relaxation stops, often at its first step in the second functional, once it is predicted to gain under 4 meV more in the first or 8 meV in the second, and that gain is counted. One that runs out of steps may have up to 50 meV left. The size correction (after Kumagai and Oba) uses a static permittivity of 9.0 to 9.2 by axis.", "At a charge of −1 or above, the vacancy's holes can bond the anions around it in many ways. So further starting structures brought those anions together, or moved one towards the empty site. The most promising new structures, if any, were also relaxed in r²SCAN, and count where it finds them clearly lower. A still lower one isn't ruled out.", "Only the nearest neighbours are listed, so longer bonds may be left out.", "The remaining notes are on the crystal's structure and ground state.", "r²SCAN puts Cu's and Ag's filled d levels too high, so such a compound's gap is typically 0.6 to 1.1 eV too narrow, and can close."], "caution": "Some of these results are doubtful; see the notes after them.", "values": {"host_band_gap_eV": 2.1, "stable_charges": null, "transition_levels": [{"charges": "+3/+1", "above_valence_band_eV": 0.47, "below_conduction_band_eV": 1.63}, {"charges": "+1/-1", "above_valence_band_eV": 1.0, "below_conduction_band_eV": 1.1}, {"charges": "-1/-3", "above_valence_band_eV": null, "below_conduction_band_eV": null}]}, "structure": {"cell": {"a": 5.829, "c": 11.036}, "sites": [["Ag", "2a", 0, 0, 0], ["Cd", "4d", 0, 0.5, 0.25], ["Ga", "2b", 0, 0, 0.5], ["S", "8i", 0.2292, 0.2292, 0.3834]], "relaxed_in": "r²SCAN", "starting_structure": "a calculated one from the Alexandria database"}, "ground_state": {"method": "r²SCAN", "program": "our DFT code", "energy_above_hull_meV_per_atom": 1, "magnetic_order": "none"}, "notes_on_the_results": {"notes": ["VASP then ran HSE06 on eight of the defect's structures and on the perfect cell, with the atoms held. Those are the states that were stable in r²SCAN or might become so, and the hybrid hasn't tested any other charge. The valence-band top is the perfect cell's highest level, moved by r²SCAN's step from its k-point to the true top, and the gap of 2.1 eV is HSE06's by our DFT code.", "A hybrid can put a charge's structures and spins in another order than r²SCAN does, and tends to favour bonds between anions. So any other one that r²SCAN had relaxed was to be repeated too, if by r²SCAN's differences of energy it would come within 0.2 eV of being stable in HSE06, or within 0.8 eV where it has more such bonds than r²SCAN's choice. That added one run, at a charge of +1, but that changes none of the stable states.", "The level (+3/+1) lies 0.47 eV above the valence-band top and 1.63 eV below the conduction-band bottom. It takes more than one electron at once, but there the charge +2 lies 0.06 eV higher, so near that a negative U isn't shown. (+1/−1) lies 1.00 eV above the valence-band top and 1.10 eV below the conduction-band bottom. It takes more than one electron at once, but there the charge 0 lies 0.05 eV higher, so near that a negative U isn't shown.", "At a charge of −3, its 4 nearest S (at first 2.29 Å away) move about 0.1 Å inwards. At a charge of −1, its 4 nearest S (at first 2.29 Å away) move by 0.1 to 0.5 Å inwards, and two S have formed a bond of 2.09 Å. At a charge of +1, one S atom nearby moves 2.1 Å, into the empty site, and then has 2 S at 2.09 Å. At a charge of +3, one S atom nearby moves 2.0 Å, into the empty site, and then has 2 S at 1.98 to 2.11 Å, while one other S atom moves 1.8 Å towards the site, and 4 atoms have between them formed 3 S–S bonds of 1.98 to 2.12 Å.", "The study in r²SCAN has these doubts, which the hybrid hasn't tested. With the Fermi level at the conduction-band bottom, Cd on Ga's site and a distant vacancy of Cd together cost 1.5 eV less, so there this vacancy may turn into such a pair.", "Another form of this crystal is 2 meV per atom lower, so this one may be unstable to a distortion that this supercell can't hold.", "Separate calculations, on this crystal or similar ones, suggest that, at a charge of −2 or −3, the vacancy may have a lower structure than this search found, in which an atom of another element has left its own site for the empty one. So the values that this is estimated to change most aren't given, and others may be off by some tenths of an eV. The other values and notes are for the structures that were found, which may persist behind a barrier that wasn't calculated."], "on_the_method": {"known_error": "This sort of defect wasn't checked systematically, but donors' levels deeper than 0.1 eV were 0.3 eV from measured ones on average, and anion vacancies' 0.5 eV."}}, "run_times": {"this_property": ["Our DFT code, r²SCAN single point (8 atoms, 75 k-points): 6 s on 4 vCPUs (AMD EPYC).", "Our DFT code, HSE06 single point with band energies (8 atoms, 75 k-points, bands at 2 k-points): 48 s on 16 vCPUs (AMD EPYC).", "Our DFT code, r²SCAN single point with band energies (8 atoms, 5×5×5 k-mesh, bands at 4 k-points): 8 s on 4 vCPUs (AMD EPYC).", "Our DFT code, r²SCAN DFPT Γ-point phonons, permittivity and Born charges with their ground state (8 atoms, 147 k-points, further k-points of its own for the field's response): 43 s on 16 vCPUs (AMD EPYC).", "pydefect, finite-size charge corrections, 57 runs: 2 to 3 s each on 4 vCPUs (AMD EPYC), summing to 2.0 min.", "Its runs, timed or not, include those on the perfect crystal, and the semilocal search for the defect's structures."]}}